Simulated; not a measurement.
{"formula": "Sr3Al2Ge3", "space_group": "Cmcm", "property": "band gap", "method": {"name": "HSE06, without phonons or spin–orbit coupling", "program": "dft", "known_error": "In our tests HSE06 closed several narrow gaps, of up to 0.3 eV, and an optical one of 0.75 eV. A zero can also be false where the real crystal has a lower symmetry."}, "structure": {"cell": {"a": 4.446, "b": 12.381, "c": 15}, "sites": [["Sr", "4c", 0, 0.1568, 0.25], ["Sr", "8f", 0, 0.4317, 0.108], ["Al", "8f", 0, 0.2626, 0.5924], ["Ge", "4c", 0, 0.8433, 0.25], ["Ge", "8f", 0, 0.1402, 0.0482]], "relaxed_in": "r²SCAN", "starting_structure": "a calculated one from the Alexandria database"}, "values": {"band_gap_eV": 0.0}, "ground_state": {"method": "r²SCAN", "program": "dft", "energy_above_hull_meV_per_atom": 30, "band_gap_eV": 0.0, "magnetic_order": "none"}, "notes_on_the_results": {"notes": ["The valence and conduction bands overlap, by at least 0.29 eV."]}, "run_times": {"this_property": ["HSE06 single point with band energies (16 atoms, 54 k-points, bands at 10 k-points): 28 s on 32 vCPUs (AMD EPYC)."]}}